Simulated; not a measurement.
{"material": "amorphous Hf₀.₇B₀.₃O₁.₈₅ on monolayer MoS₂", "family": "amorphous insulators on monolayer channels", "design": {"channel": "MoS2", "host": "Hf", "guest": "B", "share": 0.3, "nitrogen": 0}, "what": "one periodic stack of amorphous Hf₀.₇B₀.₃O₁.₈₅ and monolayer MoS₂, with two interfaces", "formula": "Hf28Mo12B12H8O78S24", "method": "A stack is periodic, with one perfect trigonal prismatic sheet of 12 formula units between the two faces of a film of the insulator. The film was melted and quenched alone by the learned potential PET-MAD, with every mass set to 25 u, and four hydrogens on each face, which extra anions balance (two H₂O in an oxide). Restraints kept it within 21 Å, the anions apart, and each hydrogen on an anion near its face. That potential, with D3's dispersion, laid the sheet on the film and set the stack's height. Then r²SCAN+rVV10 relaxed its atoms for up to about eight steps at Γ, and r²SCAN at one other k-point lined up the sheet and the film's middle by the potentials at their atoms. The insulator's edges are medians over 6 cells of the glass alone, which PET-MAD quenched and r²SCAN relaxed. They are from PBE0 with 1/ε∞ of exact exchange, in one snapshot of PET-MAD's zero-point and 300 K vibrations. The sheet is cut from the 2H crystal, as r²SCAN+rVV10 relaxes that. Its edges are the free sheet's in HSE06, each moved as spin–orbit coupling moves r²SCAN's. The code is our DFT code, but for the crystal, the spin–orbit shifts and the glass's ε∞, which are VASP's.", "check_against_measurements": {"summary": "This method failed its check, against 20 barriers for holes by photoemission on MoS₂ and WS₂ of one or more layers. A change of insulator was 1.31 eV off (root mean square), where 0.5 was allowed and predicting no change gives 1.28. The values were 1.0 eV off, and the worst, one each of TiO₂ and ZnO, 2.5 eV. Three changes of channel on silica were 0.95 eV off, against 0.57. Six conduction edges by internal photoemission were from 0.4 eV too low to 1.4 eV too high. These figures are from before hydrogen was tethered to the anions in the melt. The channel's gap, which the barrier for electrons subtracts, is unchecked, as are the density, the permittivity and the bonds.", "properties": {}}, "caveats": ["The barriers rest on the dipoles of the film's faces, which the potential and the assumed amount of hydrogen set, and the standard errors leave that out. The potential feels no long-range field, and nothing keeps a film unpolarised. So a stack's barriers are for the film's middle, between faces whose own can differ by 2 eV. An insulator that is grown on a sheet may meet it quite differently, and its screening of the sheet's gap isn't included.", "A stack has a gap if r²SCAN gives it over 0.3 eV at its one k-point. The others are averaged in, and the mean is unsound if they are the majority.", "By our own rule, a cell is partly crystallised if its cations' strongest Bragg peak is over half a perfect crystal's. Glassy ones have 0.15 to 0.4 of it, and some lie between.", "The hybrid's gaps of these glasses can miss those of real films by about 2 eV either way. Silica's is 9.9 eV against a measured 8.9 (Afanas'ev and Stesmans, 2000).", "The quick quench leaves defects in some films, such as molecules of water, or silicon with under four anions."], "against_photoemission": "This very pair wasn't compared. In the check's HfO₂ on multilayer MoS₂, the barrier for holes is 0.19 eV above the median of 2 series of measurements (whose values span 0.2 eV). This design may miss by another amount.", "this_stack": {"electron_barrier_ev": 2.561, "hole_barrier_ev": 2.164, "r2scan_gap_at_one_k_point_ev": 2.144}, "mean_of_all_stacks": {"electron_barrier_ev": 2.389, "hole_barrier_ev": 2.337, "percent_with_a_gap": 100.0}, "partly_crystallised": false, "strongest_bragg_peak_of_the_cations": 0.245, "closest_pair_across_without_hydrogen": {"atoms": "S–O", "angstrom": 3.03}, "hydrogens_on_no_anion": 0, "oxygens_with_two_or_more_hydrogens": 0, "quench_ps": 13.8, "structure_from_learned_potential": {"lattice_angstrom": [[11.0, 0.0, 0.0], [-5.5, 9.526, 0.0], [0.0, 0.0, 27.1]], "sites_fractional": [["Mo", 0.1666, 0.6725, 0.0553], ["S", 0.8335, 0.34, 0.9977], ["S", 0.8329, 0.3399, 0.1125], ["Mo", 0.3336, 0.0066, 0.0554], ["S", 0.9998, 0.6716, 0.9977], ["S", 0.9994, 0.6728, 0.1123], ["Mo", 0.1664, 0.1736, 0.0555], ["S", 0.833, 0.8391, 0.9976], ["S", 0.8351, 0.8395, 0.1115], ["Mo", 0.3329, 0.5065, 0.0556], ["S", 0.0003, 0.1737, 0.9979], ["S", 0.9983, 0.1727, 0.1125], ["Mo", 0.4999, 0.84, 0.0555], ["S", 0.1669, 0.5063, 0.9982], ["S", 0.166, 0.5062, 0.1128], ["Mo", 0.4999, 0.3396, 0.0556], ["S", 0.1675, 0.0079, 0.9981], ["S", 0.1659, 0.006, 0.1125], ["Mo", 0.6663, 0.6722, 0.0552], ["S", 0.3335, 0.3403, 0.9985], ["S", 0.3336, 0.3405, 0.1129], ["Mo", 0.8331, 0.0065, 0.0549], ["S", 0.4994, 0.673, 0.9982], ["S", 0.5005, 0.6738, 0.1128], ["Mo", 0.6666, 0.1742, 0.0549], ["S", 0.3338, 0.8397, 0.9982], ["S", 0.3329, 0.8399, 0.1129], ["Mo", 0.8329, 0.5055, 0.0551], ["S", 0.4994, 0.1735, 0.9981], ["S", 0.5004, 0.1733, 0.1127], ["Mo", 0.0006, 0.8391, 0.0546], ["S", 0.6659, 0.5054, 0.998], ["S", 0.6672, 0.5066, 0.1127], ["Mo", 0.9996, 0.3399, 0.0553], ["S", 0.666, 0.0066, 0.9977], ["S", 0.6667, 0.0087, 0.112], ["O", 0.1201, 0.3182, 0.5271], ["O", 0.748, 0.4084, 0.534], ["O", 0.2641, 0.6382, 0.4243], ["O", 0.6282, 0.1733, 0.4182], ["O", 0.7276, 0.8886, 0.2024], ["B", 0.7443, 0.501, 0.565], ["Hf", 0.1969, 0.4698, 0.4668], ["O", 0.508, 0.361, 0.6405], ["O", 0.9225, 0.6151, 0.7711], ["O", 0.2502, 0.8002, 0.3361], ["O", 0.7265, 0.0215, 0.3001], ["O", 0.5428, 0.5986, 0.4752], ["O", 0.9947, 0.4016, 0.4726], ["B", 0.9878, 0.5556, 0.7989], ["O", 0.6897, 0.8346, 0.4481], ["Hf", 0.2881, 0.9487, 0.6304], ["O", 0.0557, 0.5294, 0.6708], ["Hf", 0.6684, 0.1284, 0.3476], ["Hf", 0.9042, 0.2662, 0.5275], ["B", 0.9485, 0.7832, 0.6556], ["O", 0.2123, 0.9898, 0.2541], ["O", 0.9432, 0.7589, 0.5001], ["O", 0.1557, 0.2399, 0.2213], ["O", 0.3187, 0.2107, 0.3407], ["O", 0.4762, 0.5132, 0.7037], ["Hf", 0.1154, 0.0205, 0.719], ["O", 0.6937, 0.1629, 0.5067], ["O", 0.1608, 0.8204, 0.4605], ["Hf", 0.3371, 0.8311, 0.4027], ["O", 0.5162, 0.8371, 0.5647], ["O", 0.9453, 0.9331, 0.4112], ["Hf", 0.5324, 0.3129, 0.3186], ["O", 0.3315, 0.6065, 0.5222], ["B", 0.196, 0.9548, 0.4454], ["O", 0.0331, 0.615, 0.8436], ["O", 0.366, 0.9767, 0.8049], ["B", 0.4842, 0.5864, 0.7441], ["O", 0.1766, 0.388, 0.6975], ["B", 0.0548, 0.7449, 0.4978], ["O", 0.7575, 0.8389, 0.5448], ["O", 0.7228, 0.4761, 0.4387], ["B", 0.6279, 0.691, 0.4409], ["O", 0.8913, 0.1558, 0.5955], ["O", 0.5152, 0.6357, 0.6188], ["O", 0.1588, 0.0416, 0.47], ["O", 0.2495, 0.9482, 0.7042], ["O", 0.6501, 0.5499, 0.565], ["O", 0.7139, 0.3217, 0.3269], ["O", 0.6032, 0.9606, 0.7499], ["Hf", 0.3352, 0.9255, 0.2819], ["O", 0.4311, 0.307, 0.2548], ["O", 0.8293, 0.544, 0.6072], ["Hf", 0.041, 0.6074, 0.6043], ["O", 0.9639, 0.7753, 0.7068], ["Hf", 0.1828, 0.5556, 0.7306], ["O", 0.6612, 0.6352, 0.4008], ["Hf", 0.9113, 0.9269, 0.4841], ["O", 0.0231, 0.4663, 0.7771], ["B", 0.6383, 0.5015, 0.4113], ["O", 0.3278, 0.325, 0.5509], ["O", 0.2693, 0.2077, 0.721], ["O", 0.2305, 0.7408, 0.7714], ["Hf", 0.3359, 0.7935, 0.5301], ["Hf", 0.3993, 0.9048, 0.7381], ["Hf", 0.6307, 0.2932, 0.4755], ["O", 0.4456, 0.8614, 0.2445], ["O", 0.6097, 0.6998, 0.7578], ["O", 0.0303, 0.0868, 0.3143], ["Hf", 0.0063, 0.3173, 0.6496], ["Hf", 0.2542, 0.1189, 0.5428], ["Hf", 0.8674, 0.9752, 0.3535], ["O", 0.3707, 0.7218, 0.7003], ["O", 0.8313, 0.7719, 0.636], ["O", 0.4833, 0.1022, 0.3122], ["B", 0.9794, 0.9254, 0.8028], ["O", 0.8071, 0.0967, 0.3907], ["Hf", 0.6132, 0.8504, 0.2605], ["Hf", 0.6446, 0.5569, 0.6466], ["O", 0.9854, 0.4137, 0.5854], ["Hf", 0.3205, 0.2247, 0.4162], ["O", 0.9138, 0.97, 0.7684], ["Hf", 0.4906, 0.8062, 0.6392], ["O", 0.4259, 0.2248, 0.4809], ["O", 0.2619, 0.1169, 0.6206], ["O", 0.1253, 0.9864, 0.7909], ["O", 0.268, 0.7505, 0.6072], ["O", 0.9442, 0.8285, 0.8371], ["O", 0.5331, 0.9257, 0.3794], ["O", 0.1009, 0.6796, 0.53], ["O", 0.8662, 0.0845, 0.4886], ["Hf", 0.6685, 0.0201, 0.4516], ["O", 0.3606, 0.544, 0.7732], ["O", 0.8652, 0.2021, 0.7001], ["Hf", 0.1399, 0.8209, 0.8285], ["O", 0.6785, 0.5439, 0.3043], ["B", 0.6585, 0.6619, 0.2999], ["O", 0.0389, 0.0199, 0.5526], ["O", 0.4544, 0.901, 0.472], ["Hf", 0.3245, 0.3264, 0.664], ["O", 0.981, 0.0365, 0.6707], ["O", 0.4658, 0.9735, 0.6605], ["B", 0.2108, 0.3308, 0.5628], ["Hf", 0.7861, 0.0099, 0.7196], ["B", 0.8733, 0.6398, 0.7291], ["O", 0.7605, 0.7947, 0.3115], ["O", 0.2893, 0.0076, 0.4085], ["O", 0.2213, 0.8903, 0.8927], ["O", 0.753, 0.5567, 0.7065], ["O", 0.6981, 0.9145, 0.6546], ["O", 0.183, 0.3314, 0.6121], ["O", 0.5413, 0.6439, 0.278], ["Hf", 0.5588, 0.6721, 0.5442], ["Hf", 0.877, 0.9691, 0.6029], ["O", 0.2361, 0.3358, 0.4301], ["O", 0.52, 0.3848, 0.3896], ["Hf", 0.2011, 0.1533, 0.2754], ["O", 0.063, 0.8059, 0.6275], ["O", 0.3162, 0.9747, 0.5528], ["H", 0.1957, 0.2854, 0.1906], ["H", 0.4554, 0.3733, 0.2284], ["H", 0.7703, 0.5671, 0.3165], ["H", 0.8178, 0.9702, 0.1972], ["H", 0.4153, 0.0649, 0.8217], ["H", 0.161, 0.872, 0.9207], ["H", 0.6061, 0.7583, 0.7835], ["H", 0.3779, 0.5885, 0.805]]}, "structure_after_r2scan": {"lattice_angstrom": [[11.0, 0.0, 0.0], [-5.5, 9.526, 0.0], [0.0, 0.0, 27.1]], "sites_fractional": [["Mo", 0.2114, 0.7347, 0.052], ["S", 0.8766, 0.4011, 0.9941], ["S", 0.8776, 0.4007, 0.1095], ["Mo", 0.3774, 0.0677, 0.052], ["S", 0.0434, 0.7333, 0.9949], ["S", 0.0444, 0.7348, 0.1095], ["Mo", 0.2108, 0.2343, 0.0518], ["S", 0.8776, 0.901, 0.994], ["S", 0.8792, 0.9016, 0.1088], ["Mo", 0.3771, 0.5675, 0.0515], ["S", 0.0441, 0.2345, 0.9939], ["S", 0.0439, 0.2355, 0.1087], ["Mo", 0.5441, 0.9011, 0.0521], ["S", 0.211, 0.5686, 0.9939], ["S", 0.2108, 0.5674, 0.1093], ["Mo", 0.5441, 0.4011, 0.052], ["S", 0.2116, 0.0684, 0.9941], ["S", 0.2109, 0.0681, 0.1096], ["Mo", 0.7109, 0.7344, 0.0519], ["S", 0.3776, 0.4008, 0.9942], ["S", 0.3771, 0.401, 0.1095], ["Mo", 0.8773, 0.0678, 0.0516], ["S", 0.5444, 0.7348, 0.9942], ["S", 0.5429, 0.7332, 0.1091], ["Mo", 0.7108, 0.2343, 0.0519], ["S", 0.3781, 0.9014, 0.9945], ["S", 0.3775, 0.9013, 0.1098], ["Mo", 0.8767, 0.5671, 0.0522], ["S", 0.544, 0.2343, 0.9944], ["S", 0.5443, 0.2344, 0.1096], ["Mo", 0.045, 0.9018, 0.0517], ["S", 0.7105, 0.5675, 0.9944], ["S", 0.7104, 0.5677, 0.1098], ["Mo", 0.0439, 0.4017, 0.0514], ["S", 0.7103, 0.0675, 0.9942], ["S", 0.7109, 0.0679, 0.1095], ["O", 0.1075, 0.2988, 0.528], ["O", 0.7381, 0.394, 0.5346], ["O", 0.2533, 0.6228, 0.4272], ["O", 0.6161, 0.1578, 0.4192], ["O", 0.7137, 0.8679, 0.2021], ["B", 0.7344, 0.4858, 0.5662], ["Hf", 0.1846, 0.4514, 0.4683], ["O", 0.5002, 0.3449, 0.6416], ["O", 0.9228, 0.6071, 0.7718], ["O", 0.239, 0.7811, 0.3377], ["O", 0.7149, 0.0032, 0.3022], ["O", 0.5262, 0.577, 0.4767], ["O", 0.9828, 0.3845, 0.4735], ["B", 0.9802, 0.5396, 0.8004], ["O", 0.6714, 0.8144, 0.4509], ["Hf", 0.2764, 0.9327, 0.6312], ["O", 0.0473, 0.5141, 0.672], ["Hf", 0.6561, 0.1113, 0.349], ["Hf", 0.8917, 0.2498, 0.5287], ["B", 0.9372, 0.7682, 0.6567], ["O", 0.1976, 0.968, 0.2564], ["O", 0.9295, 0.7408, 0.5023], ["O", 0.1304, 0.1986, 0.22], ["O", 0.3049, 0.193, 0.3413], ["O", 0.4664, 0.4961, 0.7046], ["Hf", 0.1051, 0.0055, 0.7204], ["O", 0.6822, 0.1479, 0.5075], ["O", 0.1444, 0.8013, 0.4609], ["Hf", 0.3246, 0.8143, 0.4044], ["O", 0.5029, 0.8189, 0.5652], ["O", 0.927, 0.9116, 0.4131], ["Hf", 0.5183, 0.2934, 0.3187], ["O", 0.3166, 0.5876, 0.5241], ["B", 0.1808, 0.9365, 0.4462], ["O", 0.0239, 0.5984, 0.8453], ["O", 0.3519, 0.9622, 0.8045], ["B", 0.4748, 0.5715, 0.7445], ["O", 0.1657, 0.3697, 0.6987], ["B", 0.0411, 0.7268, 0.4989], ["O", 0.7444, 0.8224, 0.5466], ["O", 0.7098, 0.4617, 0.4394], ["B", 0.6102, 0.6713, 0.4425], ["O", 0.8811, 0.1407, 0.5964], ["O", 0.5044, 0.6195, 0.6203], ["O", 0.1442, 0.0235, 0.4707], ["O", 0.2371, 0.9313, 0.7049], ["O", 0.6405, 0.5349, 0.5665], ["O", 0.6992, 0.3029, 0.3269], ["O", 0.5913, 0.9434, 0.7496], ["Hf", 0.3225, 0.9058, 0.2835], ["O", 0.4131, 0.2839, 0.2555], ["O", 0.819, 0.5276, 0.6087], ["Hf", 0.0306, 0.5909, 0.6058], ["O", 0.9543, 0.7628, 0.7079], ["Hf", 0.1736, 0.5377, 0.732], ["O", 0.6425, 0.617, 0.4017], ["Hf", 0.8989, 0.9098, 0.4861], ["O", 0.0127, 0.4489, 0.7781], ["B", 0.6238, 0.4845, 0.4118], ["O", 0.3178, 0.31, 0.5519], ["O", 0.2618, 0.1913, 0.7212], ["O", 0.2209, 0.7235, 0.7724], ["Hf", 0.3225, 0.7757, 0.5308], ["Hf", 0.3871, 0.8885, 0.7386], ["Hf", 0.6193, 0.2779, 0.4762], ["O", 0.4381, 0.8478, 0.2463], ["O", 0.5998, 0.688, 0.7567], ["O", 0.0191, 0.0674, 0.3175], ["Hf", 0.9963, 0.3019, 0.6506], ["Hf", 0.2429, 0.103, 0.5434], ["Hf", 0.853, 0.9568, 0.3551], ["O", 0.3588, 0.7041, 0.7008], ["O", 0.8191, 0.7557, 0.6376], ["O", 0.4678, 0.0814, 0.3148], ["B", 0.9652, 0.9091, 0.8032], ["O", 0.7942, 0.0792, 0.3926], ["Hf", 0.6045, 0.8346, 0.2612], ["Hf", 0.6352, 0.5405, 0.6485], ["O", 0.9762, 0.3991, 0.5861], ["Hf", 0.3086, 0.2073, 0.4167], ["O", 0.9004, 0.9548, 0.7691], ["Hf", 0.4788, 0.7899, 0.6398], ["O", 0.4141, 0.2079, 0.4817], ["O", 0.2525, 0.1027, 0.6211], ["O", 0.1127, 0.9735, 0.7923], ["O", 0.2569, 0.7352, 0.6083], ["O", 0.929, 0.809, 0.8364], ["O", 0.5212, 0.9087, 0.3816], ["O", 0.0889, 0.6631, 0.5312], ["O", 0.8534, 0.0667, 0.4901], ["Hf", 0.6557, 0.0028, 0.4531], ["O", 0.3528, 0.5287, 0.7741], ["O", 0.8543, 0.1872, 0.7008], ["Hf", 0.126, 0.8036, 0.8278], ["O", 0.6636, 0.5254, 0.3054], ["B", 0.6443, 0.6439, 0.3016], ["O", 0.0275, 0.0041, 0.5539], ["O", 0.4408, 0.886, 0.4733], ["Hf", 0.3149, 0.3094, 0.6642], ["O", 0.9718, 0.0216, 0.6712], ["O", 0.4535, 0.9567, 0.6612], ["B", 0.1995, 0.3145, 0.5637], ["Hf", 0.7749, 0.9949, 0.72], ["B", 0.8665, 0.6272, 0.7306], ["O", 0.749, 0.7763, 0.3128], ["O", 0.2759, 0.9899, 0.4097], ["O", 0.2053, 0.8718, 0.8922], ["O", 0.7458, 0.5414, 0.7086], ["O", 0.6871, 0.9008, 0.6548], ["O", 0.1724, 0.3166, 0.6129], ["O", 0.5267, 0.6282, 0.2807], ["Hf", 0.5461, 0.6541, 0.5456], ["Hf", 0.8649, 0.9535, 0.604], ["O", 0.224, 0.3174, 0.4312], ["O", 0.5073, 0.3659, 0.3901], ["Hf", 0.1869, 0.1319, 0.2766], ["O", 0.0511, 0.7905, 0.6286], ["O", 0.3036, 0.9581, 0.5536], ["H", 0.1247, 0.2685, 0.2007], ["H", 0.4323, 0.3288, 0.2237], ["H", 0.7569, 0.5482, 0.3159], ["H", 0.8109, 0.9335, 0.1955], ["H", 0.396, 0.054, 0.8192], ["H", 0.1476, 0.8284, 0.9209], ["H", 0.5934, 0.7498, 0.7805], ["H", 0.3711, 0.5711, 0.8064]]}, "definitions": "The barrier for holes is the channel's valence edge less the insulator's, and that for electrons is the insulator's conduction edge less the channel's. By our own rule, the glass's valence edge passes over one filled level for every 20 anions, which in oxides usually puts it 0.2 to 0.7 eV under the highest, and with nitrogen can put it further. Its conduction edge passes over up to as many empty levels that are spread over fewer than ten atoms.", "run_times": ["r²SCAN and HSE06 on the channel in our DFT code, 2 runs (3 to 12 atoms): 8 to 30 s each on 16 vCPUs (AMD EPYC, Intel Xeon).", "melt, quench and vibrations of the glass with PET-MAD, 6 runs (114 atoms): 2,538 to 2,713 s each on 4 vCPUs (AMD EPYC).", "r²SCAN relaxation of the glass in our DFT code, 6 runs (114 atoms): 170 to 969 s each on 16 vCPUs (AMD EPYC, Intel Xeon).", "levels of the glass in our DFT code, once with HSE06 and twice with dielectric-dependent PBE0, 6 runs (114 atoms): 505 to 909 s each on 16 vCPUs (AMD EPYC, Intel Xeon).", "melt and quench of the film with PET-MAD, 16 runs (126 atoms): 1,660 to 2,568 s each on 4 vCPUs (AMD EPYC).", "relaxation of the sheet on the film with PET-MAD and D3, 16 runs (162 atoms): 400 to 730 s each on 4 vCPUs (AMD EPYC).", "r²SCAN+rVV10 relaxation of the stack in our DFT code, 16 runs (162 atoms): 93 to 201 s each on 16 vCPUs (AMD EPYC, Intel Xeon)."]}